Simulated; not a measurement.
{"formula": "Ca2VO4Cl", "space_group": "Pbcm", "property": "dielectric response", "method": {"name": "r²SCAN perturbation theory, at 0 K", "program": "dft", "known_error": "In our tests against measurements, in r²SCAN, electronic permittivities under 5, in transition metals' compounds, were typically 10% off (4 crystals), and static ones under 20 were 4% off (85, mostly measured at room temperature)."}, "notes": ["The indices and the reflectance, at normal incidence, hold well below the gap and above the vibrations, and the polarisability is by Clausius and Mossotti's relation. A single permittivity is a mean over directions, and the single index and the reflectance follow from the mean electronic permittivity. The principal indices are listed lowest first, and the birefringence is their spread.", "Tensors have x along a and y in the plane of a and b, and a Born tensor is that of the atom at its site's listed position, with a row for each direction of the field. An element's sites are numbered in the structure's order.", "The listed frequencies are harmonic, at Γ and transverse, with each degenerate set given once. Stability away from Γ wasn't calculated.", "The remaining notes are on the crystal's structure and ground state.", "In our tests on thirteen oxides of pentavalent V, the gap in r²SCAN was from 13% narrower than the measured one to 30% wider, and more often wider."], "values": {"static_permittivity": 9.81, "electronic_permittivity": 3.34, "ionic_permittivity": 6.47, "refractive_index": 1.83, "principal_refractive_indices": [1.809, 1.835, 1.837], "birefringence": 0.028, "reflectance_below_the_gap": 0.086, "electronic_polarisability_Å3_per_formula_unit": 12.9, "static_permittivity_tensor": [[9.61, 0, 0], [0, 8.74, 0], [0, 0, 11.1]], "electronic_permittivity_tensor": [[3.37, 0, 0], [0, 3.27, 0], [0, 0, 3.37]], "born_charges_e": [{"site": "Ca1", "mean": 2.59, "tensor": [[3.05, 0, 0], [0, 2.66, 0.3], [0, 0.11, 2.06]]}, {"site": "Ca2", "mean": 2.54, "tensor": [[2.04, -0.61, 0], [-0.19, 2.57, 0], [0, 0, 3.03]]}, {"site": "V", "mean": 3.37, "tensor": [[3.5, 0, 0], [0, 3.17, -0.2], [0, -0.43, 3.45]]}, {"site": "O1", "mean": -1.83, "tensor": [[-1.87, -0.72, 0.13], [-0.96, -2.5, 0.27], [0.25, 0.36, -1.12]]}, {"site": "O2", "mean": -1.82, "tensor": [[-1.78, -0.26, 0.79], [-0.32, -1.2, 0.18], [0.83, 0.17, -2.46]]}, {"site": "Cl", "mean": -1.22, "tensor": [[-1.29, 0.33, 0], [0.34, -0.99, 0], [0, 0, -1.38]]}], "infrared_active_frequencies_cm-1": [59, 85, 117, 131, 135, 143, 150, 158, 160, 167, 175, 194, 208, 212, 214, 232, 233, 246, 248, 255, 269, 276, 316, 337, 365, 406, 407, 419, 434, 807, 825, 833, 863, 883, 916], "permittivity_that_each_adds": [0.43, 0.03, 0.13, 0.24, 0.01, 0.04, 0.02, 0.87, 0.0, 0.13, 0.07, 0.98, 0.1, 0.21, 0.45, 0.47, 0.38, 0.58, 0.15, 0.26, 0.09, 0.02, 0.01, 0.17, 0.01, 0.01, 0.0, 0.01, 0.02, 0.12, 0.21, 0.09, 0.1, 0.06, 0.0], "other_optical_frequencies_cm-1": [62, 78, 90, 101, 109, 116, 121, 124, 128, 144, 145, 150, 155, 156, 160, 166, 166, 166, 183, 185, 186, 189, 208, 209, 213, 215, 217, 227, 236, 242, 250, 254, 257, 279, 281, 325, 328, 346, 349, 358, 366, 376, 380, 422, 433, 445, 449, 450, 806, 830, 836, 852, 858, 877, 877, 879, 883, 886], "highest_polar_longitudinal_frequency_cm-1": 938}, "structure": {"cell": {"a": 6.291, "b": 7.13, "c": 11.036}, "sites": [["Ca", "4c", 0.1207, 0.25, 0], ["Ca", "4d", 0.3603, 0.528, 0.25], ["V", "4c", 0.6258, 0.25, 0], ["O", "8e", 0.2107, 0.5651, 0.0286], ["O", "8e", 0.464, 0.231, 0.624], ["Cl", "4d", 0.0146, 0.808, 0.25]], "relaxed_in": "r²SCAN", "starting_structure": "a measured one from the Crystallography Open Database"}, "ground_state": {"method": "r²SCAN", "program": "dft", "energy_above_hull_meV_per_atom": 0, "magnetic_order": "none"}, "notes_on_the_results": {"notes": ["Of the 6.47 that the ions add to the mean permittivity, 0.98 comes from the vibration at 194 cm⁻¹ (kinetic energy 43% O and 42% Ca), 0.87 from that at 158 cm⁻¹ (59% Ca, 17% O and 15% Cl) and 0.58 from that at 246 cm⁻¹ (75% Ca and 17% O). The lowest vibration that adds 0.1 or more is at 59 cm⁻¹ (83% Cl), and adds 0.43. The polar vibrations' mean frequency, weighted by what each adds and taken over inverse squares, is 154 cm⁻¹.", "The lowest optical vibration's kinetic energy is 83% Cl, and the highest one's 68% O and 31% V.", "The structure's symmetry forbids piezoelectricity."]}, "run_times": {"this_property": ["r²SCAN DFPT Γ-point phonons, permittivity and Born charges with their ground state (32 atoms, 24 k-points, further k-points of its own for the field's response): 2.1 min on 16 vCPUs (Intel Xeon)."]}}